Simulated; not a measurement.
{"formula": "NaB15", "space_group": "Imma", "property": "relaxed structure and ground state", "method": {"name": "LAK", "program": "VASP 6.6.1", "in_general": "The crystal is relaxed with density functional theory in VASP, a plane-wave PAW code, using LAK, a meta-GGA functional, with spin. DFT starts from a learned potential's guess (PET-MAD or PET-OMat) where that lies near the starting structure, and from the starting structure too where the guess goes far. A few collinear magnetic orders are tried wherever a moment survives, and the relaxation keeps the starting symmetry unless such an order lowers it. All this is at 0 K, for perfectly ordered crystals, without zero-point energy, spin–orbit coupling, a Hubbard U or long-range dispersion forces. VASP gives the energies, forces and stresses, and our own optimiser moves the atoms and the cell, with the stress corrected for the finite cutoff."}, "values": {"volume_Å3_per_atom": 7.96, "density_g_per_cm3": 2.41, "formation_energy_eV_per_atom": -0.08, "band_gap_eV": 0.06, "least_direct_gap_eV": 0.06, "magnetic_order": "none"}, "structure": {"cell": {"a": 5.862, "b": 10.281, "c": 8.45}, "sites": [["Na", "4e", 0, 0.25, 0.1627], ["B", "4e", 0, 0.25, 0.7571], ["B", "8h", 0, 0.1032, 0.6506], ["B", "8h", 0, 0.1451, 0.8981], ["B", "8h", 0, 0.1647, 0.4515], ["B", "16j", 0.1601, 0.0465, 0.3343], ["B", "16j", 0.2467, 0.0816, 0.5352]], "relaxed_in": "LAK", "starting_structure": "a calculated one from the Materials Project", "before_relaxation": {"space_group": "Imma", "cell": {"a": 5.837, "b": 10.263, "c": 8.427}, "sites": [["Na", "4e", 0, 0.25, 0.1617], ["B", "4e", 0, 0.25, 0.7557], ["B", "8h", 0, 0.1026, 0.6514], ["B", "8h", 0, 0.1452, 0.8965], ["B", "8h", 0, 0.1648, 0.4522], ["B", "16j", 0.1605, 0.0471, 0.3343], ["B", "16j", 0.2473, 0.0815, 0.5357]]}}, "notes_on_the_results": {"notes": ["Relaxed NaB₁₅: space group Imma, 32 atoms in the primitive cell, 7.96 Å³ per atom, 2.41 g/cm³", "Neighbours: Na has 16 B at 2.48 to 2.89 Å [4 more B at 3.21 Å]. B1 has 4 B (2 at 1.61 and 2 at 1.76 Å). B2 has 6 B (3 at 1.76, 1 at 1.80 and 2 at 1.81 Å). B3 has 3 B (1 at 1.61 and 2 at 1.72 Å) and 1 Na at 2.48 Å. B4 has 6 B at 1.75 to 1.83 Å and 1 Na at 2.59 Å. B5 has 6 B at 1.77 to 1.88 Å and 2 Na at 2.71 and 2.89 Å. B6 has 6 B at 1.72 to 1.82 Å and 1 Na at 2.83 Å. The shortest Na–Na distance is 3.28 Å.", "Formation energy: −0.080 eV per atom, from bcc Na (space group Im-3m) and α-rhombohedral B (space group R-3m).", "Magnetism: no moments survive from a start with parallel spins.", "Band gap (LAK): 0.06 eV, direct, at the zone-boundary point k = (0, 1, 0). Here k is in the reciprocal axes of the conventional cell."]}, "run_times": {"this_calculation": ["The learned potential PET-MAD, first guess at the structure, which DFT may not use (32 atoms): 14 s on 4 vCPUs (Intel Xeon).", "VASP, LAK single point, 2 runs (32 atoms): 4.1 min (75 k-points) and 4.3 min (24 k-points, spin-polarised, light settings) on 4 vCPUs (AMD EPYC).", "The learned potential PET-OMat, finite-difference Hessian to precondition DFT's relaxation (32 atoms): 15 s on 4 vCPUs (Intel Xeon).", "VASP, LAK relaxation (32 atoms, 75 k-points, 5 steps): 7.5 min on 16 vCPUs (Intel Xeon).", "VASP, LAK single point with band energies (32 atoms, 75 k-points, bands at 127 k-points): 7.8 min on 16 vCPUs (Intel Xeon).", "Together these used 4.7 vCPU-hours."]}}